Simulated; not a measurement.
{"subject": "Segregation of Ti in place of Ni to the coincidence interface of NiAl(110) with bcc Ta(110)", "series": ["Guests in place of Ni at the coincidence interface of NiAl(110) with bcc Ta(110), in which the guest changes", "Ti in place of Ni at the interfaces of NiAl (CsCl type), in which the other material or the faces that meet changes"], "method": "Plane-wave PAW r²SCAN, at a cutoff of 480 eV, with no spin–orbit coupling, zero-point energy or entropy. The periodic cell has 132 sites and one guest for every 0.70 nm² of the interface, 8.6 Å from its images. Its size is fixed, and its second interface, whose atoms are held, is 16.5 Å away across the NiAl. The learned potential PET-MAD proposed forms at the interface from 29 starts. r²SCAN relaxed 4 of those forms, mostly the likeliest to be lowest. The perfect crystal, in a cell of 128 sites, was searched likewise. Throughout, the perfect crystal included, the guest replaces one Ni atom. It may prefer another sort of site, which isn't compared here. The interface has more symmetry than the whole cell, so some of the forms that were relaxed may be near copies. Only the lowest of any that match is listed. A guest beside a vacancy wasn't tried, and a large one may lie lower there. Nor was it tried on the sites of the Ta or inside that, where it may lie lower. Relaxations ran to 0.015 eV/Å, looser than the program's default, on 6 k-points with a Gaussian smearing of 0.25 eV. Each energy is a single point on 34 k-points, at a smearing of 0.15 eV, with a search for lower electronic states, extrapolated to no smearing. In those the program solves a few k-points and interpolates to the rest, which isn't its default, and the search's trials take a coarser mesh. The other cells' meshes are about as dense. The other methods are such single points on r²SCAN's lowest structures, scaled to their own volume of NiAl: PBEsol (360 eV, lengths × 0.9993) and RPBE (360 eV, lengths × 1.0186). Neighbours are an element's atoms up to 1.25 times as far as its nearest. A Bader charge is left out where the program warned that the basins are ill-defined. A segregation energy is a form's energy less that of the guest's lowest form in the perfect crystal, so a negative one means that the interface binds it. Whether the guest would dissolve or precipitate isn't tested.", "known_errors": "In our tests on 6 cases at interfaces, twice the area moved the lowest segregation energy by 0.04 eV on average (8% of the mean size, and at most 0.11 eV), and the change in the work of separation by 0.07 eV on average (8% of the mean size, and at most 0.18 eV). Harder searches on other potentials found a form over 0.05 eV lower, in the bulk or at the interface, in none of 20 random cases, and on the faces in 4 of 20. None of those tests had a compound wire or SiO2. ", "lab_check": "Too few measurements could be compared to pass or fail our segregation energies at interfaces. Against the only one, a loosely measured enthalpy at Al's interface with Al₂O₃, r²SCAN bound the guest too weakly, by 57% of the measured size.", "clean_interface": {"method": "r²SCAN", "surface_cells_of_wire_and_partner": [2, 3], "angle_between_their_shortest_lattice_vectors_deg": 0.0, "wire_strain_percent": 0, "partner_principal_strains_percent": [0.1, 0.1], "wire_thickness_A": 16.5, "partner_thickness_A": 9.3, "wire_atoms_in_a_full_layer": 12, "wire_atoms_added_at_the_interface": 12, "wires_outer_layers": [{"atoms": 12, "spacing_from_the_partners_first_layer_A": 2.31}], "pairs_across_the_interface": {"Al-Ta": {"shortest_A": 2.77, "within_3.49_A": {"pairs_per_nm2": 25.9, "mean_A": 2.9}}, "Ni-Ta": {"shortest_A": 2.67, "within_3.53_A": {"pairs_per_nm2": 25.9, "mean_A": 2.96}}}, "work_of_separation_J_m2": 3.84, "parted_face": "The faces keep the interface's own arrangement or number of atoms, so they aren't both perfect.", "work_of_adhesion_against_a_perfect_face_J_m2": 3.85, "work_of_parting_one_layer_within_the_wire_J_m2": 3.53, "found_by": "learned potentials' searches over translations and the number of the wire's formula units, with the lowest forms relaxed in r²SCAN. The orientation and termination were chosen, and the interface was kept sharp."}, "in_the_perfect_crystal": [{"form": "in place of Ni", "r²SCAN": {"site_without_the_guest": {"neighbours": "8 Al at a mean 2.48 Å and 6 Ni at a mean 2.86 Å", "Voronoi_volume_A3": 11.7}, "guest_to_neighbours_A": {"Al": [2.6, 2.6, 2.6, 2.6, 2.6, 2.6, 2.6, 2.6], "Ni": [2.83, 2.83, 2.83, 2.83, 2.84, 2.84]}, "guest_Voronoi_volume_A3": 12.9, "largest_move_of_the_host_A": 0.12, "guest_Bader_charge_e": 0.86, "guest_Hirshfeld_moment_muB": 0.91}, "PBEsol": {"guest_Hirshfeld_moment_muB": 0.0}, "RPBE": {"guest_Hirshfeld_moment_muB": 0.11}}], "at_the_interface": [{"form": "in place of Ni, 1.1 Å from the plane (the roomiest site)", "r²SCAN": {"site_without_the_guest": {"neighbours": "6 Al at a mean 2.51 Å, 2 Ta at a mean 2.70 Å and 4 Ni at a mean 2.87 Å", "Voronoi_volume_A3": 13.4}, "guest_to_neighbours_A": {"Al": [2.61, 2.61, 2.62, 2.62, 2.75, 2.75], "Ta": [2.64, 2.64], "Ni": [2.88, 2.89, 3.02, 3.03]}, "guest_Voronoi_volume_A3": 14.8, "largest_move_of_the_host_A": 0.16, "guest_Bader_charge_e": 0.82, "guest_Hirshfeld_moment_muB": 0.0, "segregation_energy_eV": -0.89}, "PBEsol": {"guest_Hirshfeld_moment_muB": 0.0}, "RPBE": {"guest_Hirshfeld_moment_muB": 0.0}}, {"form": "in place of Ni, 1.1 Å from the plane", "r²SCAN": {"site_without_the_guest": {"neighbours": "6 Al at a mean 2.47 Å, 2 Ta at a mean 2.67 Å and 4 Ni at a mean 2.88 Å", "Voronoi_volume_A3": 12.7}, "guest_to_neighbours_A": {"Al": [2.56, 2.56, 2.61, 2.61, 2.67, 2.67], "Ta": [2.65, 2.65], "Ni": [2.9, 2.9, 2.91, 2.91]}, "guest_Voronoi_volume_A3": 14.0, "largest_move_of_the_host_A": 0.15, "guest_Bader_charge_e": 0.81, "guest_Hirshfeld_moment_muB": 0.59, "segregation_energy_eV": -0.42}}, {"form": "in place of Ni, 3.2 Å from the plane (the tightest site)", "r²SCAN": {"site_without_the_guest": {"neighbours": "8 Al at a mean 2.48 Å and 6 Ni at a mean 2.87 Å", "Voronoi_volume_A3": 11.7}, "guest_to_neighbours_A": {"Al": [2.58, 2.58, 2.59, 2.59, 2.6, 2.6, 2.61, 2.63], "Ni": [2.81, 2.81, 2.82, 2.87, 2.88, 2.88]}, "guest_Voronoi_volume_A3": 12.9, "largest_move_of_the_host_A": 0.14, "guest_Hirshfeld_moment_muB": 0.93, "segregation_energy_eV": -0.04}}], "lowest_form": {"segregation_energy_eV": {"r²SCAN": -0.89, "PBEsol": -0.98, "RPBE": -0.82}, "agreement": "The methods agree on the sign. In r²SCAN, PBEsol and RPBE the interface binds the guest. They span 0.16 eV, or 16% of the largest."}, "cohesion": {"method": "The cell is parted between its two materials by 13 Å of vacuum, with a dipole correction, and relaxed. The change in the work of separation is the guest's energy on the faces less that in its lowest form at the interface (Rice and Wang's measure), so a positive one strengthens it and a negative one embrittles it. This is ideal brittle parting, with no plasticity, and it matters only as far as the guest gathers there. r²SCAN relaxed 3 of the potential's forms on the faces. The two materials stay joined at the cell's second interface.", "lab_check": "This sort missed its lab check, of the sign of a guest's effect on adhesion. With the guest in the lowest form that counted on either face, r²SCAN (in some cases r²SCAN+rVV10) had the right sign in 12 of 13 cases where it lowers a measured adhesion, and in 6 of 11 where it raises one (3 of 11 before we found values on oxides' faces unsound, and stopped counting them). With the guest kept on the wire's face those were 9 of 13 and 9 of 11. Most of the measurements are loose, and a bare face can be far more reactive than a real one.", "doubts": ["Some of these results are doubtful; see the notes after them."], "with_the_guest_on_the_face_of_the_wire": {"form": "in place of Ni, 0.3 Å beyond the outermost plane of the face of NiAl", "r²SCAN": {"site_without_the_guest": {"neighbours": "6 Al at a mean 2.46 Å and 4 Ni at a mean 2.83 Å"}, "guest_off_that_site_A": 0.5, "guest_to_neighbours_A": {"Al": [2.63, 2.63, 2.66, 2.66, 2.78, 2.78], "Ni": [2.86, 2.86, 3.11, 3.12]}, "largest_move_of_the_host_A": 0.17, "guest_Bader_charge_e": 0.86, "guest_Hirshfeld_moment_muB": 1.09, "change_in_work_function_eV": -0.26, "segregation_energy_eV": -0.95}, "PBEsol": {"guest_Hirshfeld_moment_muB": 0.0}, "RPBE": {"guest_Hirshfeld_moment_muB": 0.54}, "change_in_work_of_separation_eV_per_guest": {"r²SCAN": -0.06, "PBEsol": 0.18, "RPBE": 0.1}, "at_this_coverage": {"r²SCAN": {"J_m2": -0.01, "percent_of_the_clean_work": -0.4}}, "agreement": "The methods disagree on the sign. In r²SCAN it lowers the work of separation of the interface. In PBEsol and RPBE it raises the work of separation of the interface. They span 0.24 eV, or 133% of the largest."}, "with_the_guest_on_the_face_of_the_other_material": {"form": "2.0 Å beyond the outermost plane of the face of Ta, with one Ni site left empty on the other face", "r²SCAN": {"site_without_the_guest": {"neighbours": "6 Al at a mean 2.46 Å and 4 Ni at a mean 2.83 Å"}, "guest_to_neighbours_A": {"Ta": [2.64, 2.65, 3.01, 3.04]}, "largest_move_of_the_host_A": 0.1, "guest_Bader_charge_e": 0.51, "guest_Hirshfeld_moment_muB": 1.63, "change_in_work_function_eV": -1.01, "segregation_energy_eV": -0.4}, "PBEsol": {"guest_Hirshfeld_moment_muB": 1.05}, "RPBE": {"guest_Hirshfeld_moment_muB": 1.36}, "change_in_work_of_separation_eV_per_guest": {"r²SCAN": 0.5, "PBEsol": 0.91, "RPBE": 0.74}, "at_this_coverage": {"r²SCAN": {"J_m2": 0.12, "percent_of_the_clean_work": 3.0}}, "agreement": "The methods agree on the sign. In r²SCAN, PBEsol and RPBE it raises the work of this parting, which isn't the easiest. They span 0.41 eV, or 45% of the largest."}, "notes_on_the_results": {"doubts": ["The clean NiAl parts more easily within itself, so this isn't where the joint would break, and its own atoms may also gain by staying on the other face."]}}, "structure": {"about": "The lowest form at the interface, relaxed in r²SCAN, in Å, from the guest outwards. The interface is normal to z.", "cell": [[8.591, 0.0, 0.0], [2.864, 8.099, 0.0], [1.908, 0.719, 25.813]], "atoms": "Ti 0.00 0.00 0.00; Al 1.43 2.16 -0.28; Al -1.43 -2.16 -0.28; Al -1.53 2.11 -0.25; Al 1.53 -2.12 -0.25; Ta -0.23 1.54 2.14; Ta 0.23 -1.54 2.14; Al 1.45 -0.01 -2.34; Al -1.45 -0.01 -2.33; Ni 2.87 0.00 -0.27; Ni -2.87 -0.01 -0.27; Ni -0.01 1.99 -2.27; Ni 0.01 -2.00 -2.27; Ta 2.62 1.38 2.06; Ta -2.62 -1.37 2.06; Ta 3.08 -1.38 2.07; Ta -3.08 1.39 2.07; Ni 0.04 -4.06 -0.24; Ni 2.86 2.01 -2.32; Ni -2.88 2.00 -2.31; Ni -2.86 -2.02 -2.32; Ni 2.87 -2.02 -2.32; Ni 0.00 -0.01 -4.34; Ta -1.43 0.00 4.40; Ta 1.46 -0.01 4.40; Al 4.25 2.05 -0.30; Al -4.25 -2.05 -0.30; Ta 1.43 4.06 2.04; Al 1.43 -4.05 -2.30; Al -1.43 -4.06 -2.31; Al -4.30 -0.01 -2.32; Al 1.42 2.02 -4.33; Al -1.44 2.01 -4.33; Ni -2.91 -4.05 -0.24; Al 1.43 -2.04 -4.33; Al -1.43 -2.04 -4.33; Ni 2.86 -0.01 -4.34; Ni -2.87 -0.01 -4.34; Ta 0.50 2.72 4.43; Ta -0.52 -2.71 4.44; Ta 2.35 -2.71 4.43; Ta -2.37 2.72 4.41; Ni 0.00 -4.05 -4.31; Ta 4.31 0.00 4.38; Ta 3.36 2.70 4.42; Ta -3.38 -2.69 4.43; Ta -4.32 -3.96 2.03; Ta 4.31 3.98 2.03; Al -4.30 -4.06 -2.30; Al 4.29 2.01 -4.34; Al -4.30 -2.04 -4.34; Al 1.43 -0.02 -6.36; Al -1.44 -0.02 -6.36; Ni -2.87 -4.07 -4.31; Ni 0.00 2.01 -6.35; Ni 0.00 -2.04 -6.36; Ta -0.44 1.37 6.70; Ta 0.46 -1.35 6.74; Ni -5.73 -4.05 -0.25; Ni 2.86 2.00 -6.36; Ta 2.43 1.36 6.70; Ni -2.86 2.01 -6.36; Ni 2.86 -2.04 -6.36; Ni -2.86 -2.04 -6.36; Ta -2.40 -1.34 6.74; Ta -3.30 1.37 6.70; Ta 3.33 -1.35 6.74; Al -1.43 -4.07 -6.34; Al 1.43 -4.07 -6.35; Al -4.30 -0.02 -6.36; Ta 1.39 4.03 6.71; Ta -1.47 4.04 6.70; Ni -5.73 -4.06 -4.32; Ni 0.00 -0.03 -8.37; Al -4.30 -4.07 -6.35; Al 1.43 2.00 -8.38; Al -1.43 2.01 -8.38; Al 1.43 -2.05 -8.38; Al -1.43 -2.05 -8.38; Ni 2.86 -0.03 -8.38; Ni -2.87 -0.02 -8.38; Ta 4.26 4.03 6.71; Ta -1.12 0.07 9.03; Ta 1.75 0.07 9.03; Ni 0.00 -4.07 -8.37; Ta -0.81 -2.77 9.03; Ta 0.47 2.70 9.10; Al 4.29 2.00 -8.37; Al -4.30 -2.05 -8.38; Ta 2.05 -2.77 9.03; Ni -2.86 -4.07 -8.37; Ta -2.39 2.70 9.10; Ta 3.34 2.70 9.10; Ta -3.68 -2.77 9.03; Ta 4.61 0.07 9.03; Al 1.42 -0.03 -10.40; Al -1.44 -0.03 -10.40; Ni 0.00 2.00 -10.39; Ni 0.00 -2.05 -10.40; Ni -5.73 -4.07 -8.37; Ni 2.86 2.00 -10.39; Ni -2.87 2.00 -10.39; Ni 2.86 -2.05 -10.40; Ni -2.87 -2.05 -10.40; Al -4.30 -0.03 -10.40; Al 1.43 -4.08 -10.39; Al -1.43 -4.08 -10.40; Al 0.43 0.72 11.39; Ni -0.96 -1.34 11.33; Ni 1.91 -1.34 11.33; Al -2.43 0.72 11.39; Ni -0.96 2.71 11.36; Ni 1.90 2.71 11.36; Al 3.30 0.72 11.39; Al 0.51 -3.40 11.39; Al -4.30 -4.08 -10.39; Ni -3.82 -1.34 11.33; Al -2.35 -3.40 11.39; Al 3.37 -3.40 11.39; Ni -0.01 -0.05 -12.42; Ni 4.77 2.71 11.36; Al 1.43 1.99 -12.42; Al -1.44 1.99 -12.42; Al 1.43 -2.06 -12.44; Al -1.43 -2.06 -12.44; Ni 2.85 -0.05 -12.42; Ni -2.88 -0.05 -12.42; Ni 0.01 -4.06 -12.42; Al -4.30 1.99 -12.42; Al -4.30 -2.06 -12.44; Ni -2.86 -4.06 -12.42; Ni -5.72 -4.06 -12.42"}, "run_times": ["relaxations with the learned potential PET-MAD, which propose the guest's sites, 3 runs (128 to 132 atoms): 52 to 80 s each on 16 vCPUs (AMD EPYC, Intel Xeon).", "r²SCAN relaxation, 13 runs (128 to 132 atoms): 86 to 2,926 s each on 8 vCPUs (AMD EPYC, AMD EPYC 9755, Intel Xeon).", "r²SCAN single point, with a search for lower electronic states, in the DFT code, 4 runs (128 to 132 atoms): 30 to 75 s each on one H200.", "PBEsol stresses of the perfect crystal, for its lattice, in the DFT code (2 atoms): 5 s on 16 vCPUs (AMD EPYC).", "PBEsol single point, with a search for lower electronic states, in the DFT code, 3 runs (128 to 132 atoms): 21 to 26 s each on one H200.", "PBEsol single point, with a search for lower electronic states, in the DFT code, 2 runs (128 to 132 atoms): 56 to 631 s each on 16 vCPUs (AMD EPYC, Intel Xeon).", "RPBE stresses of the perfect crystal, for its lattice, in the DFT code (2 atoms): 7 s on 16 vCPUs (AMD EPYC).", "RPBE single point, with a search for lower electronic states, in the DFT code, 3 runs (128 to 132 atoms): 22 to 29 s each on one H200.", "RPBE single point, with a search for lower electronic states, in the DFT code, 2 runs (128 to 132 atoms): 88 to 431 s each on 16 vCPUs (AMD EPYC).", "r²SCAN single point, with a search for lower electronic states, in the DFT code, 7 runs (132 atoms): 866 to 2,038 s each on 16 vCPUs (AMD EPYC, AMD EPYC 9755, Intel Xeon).", "r²SCAN relaxation, in which at least one calculation stopped for want of memory, 3 runs: 365 to 704 s each on 8 vCPUs (AMD EPYC, Intel Xeon).", "r²SCAN relaxation, 3 runs (132 atoms): 357 to 573 s each on 16 vCPUs (AMD EPYC, Intel Xeon).", "r²SCAN single point, with a search for lower electronic states, in the DFT code, 4 runs (132 atoms): 63 to 94 s each on one H100.", "r²SCAN relaxation, 2 runs (132 atoms): 27 to 29 s each on one H100.", "PBEsol single point, with a search for lower electronic states, in the DFT code, 2 runs (132 atoms): 29 to 33 s each on one H100.", "RPBE single point, with a search for lower electronic states, in the DFT code, 2 runs (132 atoms): 36 to 48 s each on one H100."]}